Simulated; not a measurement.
{"formula": "Sr2BiInS5", "space_group": "Cmc2_1", "property": "piezoelectric response", "method": {"name": "r²SCAN+rVV10, from the Berry phases and stresses of strained cells, the Born charges and the vibrations at Γ, at 0 K, with the response to a field in r²SCAN", "program": "dft", "known_error": "In our tests of r²SCAN on three crystals like wurtzite, d₃₃ was 2 to 20% from the measured one, and a soft crystal's coefficients, or those whose electrons' and atoms' parts largely cancel, can be much further off."}, "notes": ["The coefficients are the independent ones of one domain, in Voigt's notation, with x along a and y in the plane of a and b. e is for a held strain, and d for a free crystal. Both change sign in the inverted crystal.", "The values leave out spin–orbit coupling.", "The remaining notes are on the crystal's structure and ground state.", "Without spin–orbit coupling, the gap in r²SCAN+rVV10 of a compound of Pb, Bi or Po can be far wider than the real one, as it is in PbTe and Bi₂Te₃.", "With spin–orbit coupling a gap in r²SCAN+rVV10 is usually too narrow, so it needn't be nearer the real one than the gap without."], "values": {"largest_longitudinal_e_C_per_m2": 0.53, "largest_longitudinal_d_pC_per_N": 6.0, "largest_shear_d_pC_per_N": 15.6, "size_of_hydrostatic_d_pC_per_N": 3.9, "largest_longitudinal_g_mV_m_per_N": 30.3, "largest_thickness_coupling_k2_percent": 1.0, "largest_shear_thickness_coupling_k2_percent": 2.7, "largest_clamped_film_e31f_C_per_m2": 0.49, "largest_harvesting_figure_GPa": 0.93, "e_C_per_m2": {"e15": 0.58, "e24": 0.21, "e31": 0.2, "e32": 0.32, "e33": 0.03}, "d_pC_per_N": {"d15": 15.6, "d24": 8.4, "d31": 1.6, "d32": 6.0, "d33": -3.7}, "elastic_constants_GPa": {"C11": 105, "C12": 28.5, "C13": 38.9, "C22": 68.6, "C23": 37.7, "C33": 69.8, "C44": 25.5, "C55": 37.5, "C66": 27.0}}, "structure": {"cell": {"a": 4.061, "b": 17.787, "c": 12.425}, "sites": [["Sr", "4a", 0, 0.1101, 0], ["Sr", "4a", 0, 0.1293, 0.3717], ["Bi", "4a", 0, 0.2174, 0.6603], ["In", "4a", 0, 0.4477, 0.2382], ["S", "4a", 0, 0.0448, 0.6244], ["S", "4a", 0, 0.2817, 0.0093], ["S", "4a", 0, 0.316, 0.3207], ["S", "4a", 0, 0.3634, 0.6824], ["S", "4a", 0, 0.4933, 0.9127]], "relaxed_in": "r²SCAN+rVV10", "starting_structure": "a calculated one from the Alexandria database"}, "ground_state": {"method": "r²SCAN+rVV10", "program": "dft", "energy_above_hull_meV_per_atom": 0, "magnetic_order": "none"}, "notes_on_the_results": {"notes": ["The longitudinal e is largest in size along (x, y, z) = (0.81, 0.00, 0.58), at +0.53 C/m². Of that, +0.28 comes from the electrons with the atoms held, and +0.25 from the atoms' shifts, to which the vibration at 103 cm⁻¹ (82% S and 15% Sr, by kinetic energy) gives +0.49.", "A plate's most nearly longitudinal thickness vibration has a coupling k² of up to 1.0%, with the plate's normal along (x, y, z) = (0.74, 0.00, 0.67). Along it, the static permittivity with the cell held is 27.8, and the stiffness against stretching is 102 GPa. A shear thickness vibration's k² is up to 2.7%, with the normal along a. Its motion is along (x, y, z) = (0.00, 0.00, 1.00), with an e of 0.58 C/m² in size and a stiffness at zero field of 37.5 GPa. The static permittivity along that normal is 37.2.", "In a film that its substrate holds in the plane, the transverse coefficient e₃₁,f, which is the charge on its faces for a stretch in the plane, is up to 0.49 C/m² in size, with the film's normal along (x, y, z) = (0.77, 0.00, 0.63). With that normal, e₃₁,f is −0.49 C/m² for a stretch along (x, y, z) = (−0.63, 0.00, 0.77), against +0.02 for one across that. Of the −0.49, −0.26 comes from the electrons with the atoms held, and −0.23 from the atoms' shifts, to which the vibration at 103 cm⁻¹ (82% S and 15% Sr, by kinetic energy) gives −0.56. The harvesting figure e₃₁,f²/ε is up to 0.93 GPa, with the normal along (x, y, z) = (0.75, 0.00, 0.66), where e₃₁,f is 0.48 C/m² in size and the film's relative permittivity is 28.4.", "In size, the largest longitudinal d is 6.0 pC/N, along (x, y, z) = (0.85, 0.00, 0.52). The largest voltage coefficient g of a plate with electrodes on its faces, which is d over the free crystal's permittivity, both along its normal, is 30.3 mV m/N, along (x, y, z) = (0.00, 0.85, 0.53). The largest shear coefficient of any cut is 15.6 pC/N in size, with the field along a, and the shear in a plane that contains the field. The hydrostatic coefficient, which is the polarisation that an equal pressure on all sides gives, is 3.9 pC/N in size. For a field along the polar axis, in whichever sense gives the larger result, the least of the three principal strain coefficients is −3.7 pC/N."]}, "run_times": {"this_property": ["r²SCAN+rVV10 finite-difference Γ-point phonons with their ground state (18 atoms, 40 k-points): 3.0 min on 16 vCPUs (Intel Xeon).", "r²SCAN DFPT permittivity and Born charges with their ground state (18 atoms, 40 k-points, further k-points of its own for the field's response): 53 s on 16 vCPUs (Intel Xeon).", "r²SCAN+rVV10 single point with Berry-phase polarisation (18 atoms, 72 k-points): 38 s on 4 vCPUs (Intel Xeon).", "r²SCAN+rVV10 single point with Berry-phase polarisation, 6 runs (18 atoms, 72 k-points): 12 to 27 s each on 16 vCPUs (Intel Xeon), summing to 1.8 min.", "Together these used 94 vCPU-minutes."]}}